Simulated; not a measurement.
{"formula": "VAu2", "space_group": "Immm", "property": "the formation energy and the cohesive energy", "method": {"name": "the RPA on formation and cohesion, starting from the crystal as relaxed in r²SCAN", "program": "VASP 6.6.1", "as_run": ["VASP calculated the energy by the RPA, with exact exchange, on r²SCAN's orbitals, for the structure that r²SCAN relaxed, and moved no atom."], "by_quantity": ["formation energy: RPA"], "in_general": "Exact exchange plus correlation in the random-phase approximation (RPA), on r²SCAN's orbitals, for the relaxed crystal, its elements and most free atoms, without vibrations. It takes metals and magnets. In our tests it missed 41 measured formation enthalpies by 0.05 eV per atom on average, and r²SCAN by 0.07. Twelve light insulators' cohesive energies were 0.1 to 0.4 eV per atom below the measurements in Goldzak et al. (2022). VASP gives the exchange and correlation energies. In a second check, our DFT code repeats them for the crystal and most elements, but no free atom. Our own scripts combine and extrapolate runs with several cutoffs, k-meshes, boxes and frozen cores.", "caveats": ["In our two tests on magnetic alloys the RPA was no surer than r²SCAN: both came within 0.02 eV per atom of CoPt's measured formation enthalpy, and bound FePt about 0.1 too strongly.", "The error is judged from the changes with the k-mesh and from tests against a second program. It leaves out the RPA's own error.", "The RPA's orbitals, r²SCAN's and not PBEsol's, were chosen here partly because they matched measured energies and volumes slightly better, in tests that may have included this crystal.", "It is sometimes given in Amm2, a subgroup of this structure's Cmcm."]}, "notes": ["VASP calculated the energy by the RPA, with exact exchange, on r²SCAN's orbitals, for the structure that r²SCAN relaxed, and moved no atom.", "In our two tests on magnetic alloys the RPA was no surer than r²SCAN: both came within 0.02 eV per atom of CoPt's measured formation enthalpy, and bound FePt about 0.1 too strongly.", "The error is judged from the changes with the k-mesh and from tests against a second program. It leaves out the RPA's own error. The calculations went as far as 36 k-points for VAu₂."], "structure": {"cell": {"a": 3.276, "b": 3.567, "c": 8.57}, "sites": [["V", "2a", 0, 0, 0], ["Au", "4i", 0, 0, 0.3368]], "relaxed_in": "r²SCAN", "starting_structure": "a measured one from the Crystallography Open Database"}, "values": {"formation_energy_by_the_RPA_in_eV_per_atom": -0.04, "cohesive_energy_by_the_RPA_in_eV_per_atom": null}, "notes_on_the_results": {"notes": ["Formation energy by the RPA: −0.04 ± 0.04 eV per atom, from bcc V (space group Im-3m) and fcc Au (space group Fm-3m), whose energies were found beforehand. Solid V and Au are as r²SCAN+rVV10 relaxed them.", "r²SCAN itself gives a formation energy of −0.168 eV per atom.", "There is no cohesive energy by the RPA, since this set-up has no energy for a free atom of V. r²SCAN itself gives a cohesive energy of 4.01 eV per atom.", "VAu₂ was run with spin, in the magnetic order that it was relaxed in, and r²SCAN's orbitals give it up to 2.0 μB on an atom."], "on_the_method": {"uncertainty_of_the_calculation": {"formation energy": "0.04 eV per atom"}}}, "run_times": {"this_calculation": ["Choice of k-meshes: 3 s on 4 vCPUs (Intel Xeon).", "VASP, r²SCAN ground state, 2 runs (12 atoms, spin-polarised): 68 s (6 k-points) and 3.2 h (864 k-points) on 16 vCPUs.", "VASP, RPA@r²SCAN total energy with its ground state (12 atoms, 6 k-points, 460 eV cutoff, all bands, 307 eV response cutoff, spin-polarised): 4.5 h on 32 vCPUs (AMD EPYC).", "VASP, RPA@r²SCAN total energy at reduced cutoffs with its ground state, 3 runs (12 atoms, 380 eV cutoff, bands to 214 eV, 146 eV response cutoff, spin-polarised): from 11 min (6 k-points) to 3.6 h (36 k-points) on 32 vCPUs (AMD EPYC), summing to 5.0 h.", "Together these used 357 vCPU-hours."]}}